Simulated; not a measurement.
{"formula": "La3CuAu3", "space_group": "Imm2", "property": "electric field gradients and quadrupole couplings", "method": {"name": "r²SCAN", "program": "dft", "known_error": "These runs use's own PAW data, which differ from the ground state's."}, "notes": ["The gradients are for atoms at rest. Vzz is the tensor's principal value of largest size. A coupling is the size of eQVzz/h, for the isotope's tabulated quadrupole moment Q (Stone, IAEA, INDC(NDS)-0833, 2021). A site's number counts its element's sites in the structure's order.", "Spin–orbit coupling is left out, which can move the gradients at and beside Au. In our tests it moved some heavy elements' by next to nothing, and Bi's in Bi₂Se₃ by over half.", "At La1, La2, La3 and Cu, a coarser mesh of k-points may change the gradient by up to a quarter, or by 0.04 × 10²¹ V/m² where it is small."], "caution": "Some of these results are doubtful; see the notes after them.", "structure": {"cell": {"a": 4.002, "b": 4.571, "c": 19.759}, "sites": [["La", "2a", 0, 0, 0], ["La", "2a", 0, 0, 0.3607], ["La", "2b", 0, 0.5, 0.1785], ["Cu", "2b", 0, 0.5, 0.6119], ["Au", "2a", 0, 0, 0.5384], ["Au", "2a", 0, 0, 0.8331], ["Au", "2b", 0, 0.5, 0.7394]], "relaxed_in": "r²SCAN", "starting_structure": "a calculated one from the Alexandria database"}, "values": {"sites": {"La1": {"Vzz_1e21_V_per_m2": 1.85, "asymmetry": 0.63, "isotope": "139La", "quadrupole_coupling_size_MHz": 9.2, "highest_NQR_line_MHz": 1.89}, "La2": {"Vzz_1e21_V_per_m2": 1.24, "asymmetry": 0.09, "isotope": "139La", "quadrupole_coupling_size_MHz": 6.17, "highest_NQR_line_MHz": 1.32}, "La3": {"Vzz_1e21_V_per_m2": -3.98, "asymmetry": 0.35, "isotope": "139La", "quadrupole_coupling_size_MHz": 19.8, "highest_NQR_line_MHz": 4.19}, "Cu": {"Vzz_1e21_V_per_m2": 7.08, "asymmetry": 0.1, "isotope": "63Cu", "quadrupole_coupling_size_MHz": 37.6, "highest_NQR_line_MHz": 18.9}, "Au1": {"Vzz_1e21_V_per_m2": 33.0, "asymmetry": 0.25, "Vzz_axis": "along a", "isotope": "197Au", "quadrupole_coupling_size_MHz": 436, "highest_NQR_line_MHz": 220}, "Au2": {"Vzz_1e21_V_per_m2": 27.9, "asymmetry": 0.97, "isotope": "197Au", "quadrupole_coupling_size_MHz": 369, "highest_NQR_line_MHz": 212}, "Au3": {"Vzz_1e21_V_per_m2": 25.5, "asymmetry": 0.27, "Vzz_axis": "along a", "isotope": "197Au", "quadrupole_coupling_size_MHz": 337, "highest_NQR_line_MHz": 171}}}, "ground_state": {"method": "r²SCAN", "program": "dft", "energy_above_hull_meV_per_atom": 32, "magnetic_order": "none"}, "notes_on_the_results": {"notes": ["By Löwdin's projections in the DFT code, Au1's d orbitals hold 9.58 electrons, and dxy + dx²−y² − (dxz + dyz)/2 − dz² is −0.01, with z along the axis of Vzz; Au2's d orbitals hold 9.57 electrons, and dxy + dx²−y² − (dxz + dyz)/2 − dz² is −0.01, with z along the axis of Vzz; Au3's d orbitals hold 9.61 electrons, and dxy + dx²−y² − (dxz + dyz)/2 − dz² is 0.00, with z along the axis of Vzz. These counts move charge from anions to cations, so they compare only between sites with like neighbours, and to about 0.03 electron. A positive imbalance makes Vzz more positive, but uneven p orbitals, which aren't counted, often outweigh it.", "The gradient at Au1, Au2 and Au3 is less sure than the known error says. Those of linear gold(I) were 11 to 38% too small, and those of square-planar gold(III) up to 1.9 mm/s off, most of all where the measured one is near zero.", "Where the asymmetry is near 1, Vzz's sign and axis say little."]}, "run_times": {"this_property": ["r²SCAN single point with electric field gradients (7 atoms, 2,160 k-points): 3.9 min on 4 vCPUs (Intel Xeon).", "r²SCAN single point with electric field gradients on a coarser k-mesh as a check (7 atoms, 1,024 k-points): 50 s on 4 vCPUs (Intel Xeon).", "r²SCAN single point (7 atoms, 480 k-points): 45 s on 4 vCPUs (AMD EPYC).", "Together these used 22 vCPU-minutes."]}}